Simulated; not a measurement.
{"formula": "BiSBr", "space_group": "Pnma", "property": "relaxed structure and ground state", "method": {"name": "rev-vdW-DF2", "program": "VASP 6.6.1", "in_general": "The crystal is relaxed with density functional theory in VASP, a plane-wave PAW code, using rev-vdW-DF2, a nonlocal van der Waals functional, with spin. DFT starts from a learned potential's guess (PET-MAD or PET-OMat) where that lies near the starting structure, and from the starting structure too where the guess goes far. A few collinear magnetic orders are tried wherever a moment survives, and the relaxation keeps the starting symmetry unless such an order lowers it. All this is at 0 K, for perfectly ordered crystals, without zero-point energy, spin–orbit coupling or a Hubbard U. VASP gives the energies, forces and stresses, and our own optimiser moves the atoms and the cell, with the stress corrected for the finite cutoff.", "caveats": ["Spin–orbit coupling, which is left out, may narrow this gap. In our tests on 266 insulators with bismuth, pooled over methods from PBE and r²SCAN to hybrids and G₀W₀, it took 0.45 eV off the gap in the median, and up to 1.7."]}, "structure": {"cell": {"a": 8.224, "b": 4.07, "c": 9.838}, "sites": [["Bi", "4c", 0.1393, 0.25, 0.132], ["S", "4c", 0.3328, 0.25, 0.4468], ["Br", "4c", 0.0113, 0.25, 0.673]], "relaxed_in": "rev-vdW-DF2", "starting_structure": "a calculated one from the Materials Project", "before_relaxation": {"space_group": "Pnma", "cell": {"a": 8.39, "b": 4.085, "c": 10.011}, "sites": [["Bi", "4c", 0.128, 0.25, 0.1326], ["S", "4c", 0.3347, 0.25, 0.4524], ["Br", "4c", 0.0126, 0.25, 0.6789]]}}, "values": {"volume_Å3_per_atom": 27.44, "density_g_per_cm3": 6.47, "formation_energy_eV_per_atom": -0.591, "band_gap_eV": 1.87, "least_direct_gap_eV": 1.9, "magnetic_order": "none"}, "notes_on_the_results": {"notes": ["Relaxed BiSBr: space group Pnma, 12 atoms in the primitive cell, 27.44 Å³ per atom, 6.47 g/cm³", "Neighbours: Bi has 3 S (1 at 2.64 and 2 at 2.74 Å) and 4 Br (2 at 3.06 and 2 at 3.54 Å) [1 more S at 3.48 Å]. S has 3 Bi (1 at 2.64 and 2 at 2.74 Å). Br has 4 Bi (2 at 3.06 and 2 at 3.54 Å, the nearest two 83° apart).", "The strongest bonds, judged by their lengths, form chains, and the shortest contact between those is S–Br at 3.46 Å.", "Formation energy: −0.591 eV per atom, from rhombohedral Bi (space group R-3m), orthorhombic S₈ (space group Fddd) and solid Br₂ (space group Cmce).", "Magnetism: no moments survive from a start with parallel spins.", "Band gap (rev-vdW-DF2): 1.87 eV, indirect, from a point near k = (0, 0.19, 0) to a point near k = (0.25, 0, 0.33). The least direct gap is 1.90 eV, at a point near k = (0.25, 0, 0.33). Spin–orbit coupling, which is left out, may narrow this gap. In our tests on 266 insulators with bismuth, pooled over methods from PBE and r²SCAN to hybrids and G₀W₀, it took 0.45 eV off the gap in the median, and up to 1.7. Here k is in the reciprocal axes of the conventional cell."]}, "run_times": {"this_calculation": ["VASP, rev-vdW-DF2 single point (12 atoms, 16 k-points, spin-polarised, light settings): 58 s on 16 vCPUs (AMD EPYC).", "The learned potential PET-OMat, finite-difference Hessian to precondition DFT's relaxation, 2 runs (12 atoms): 9 to 13 s each on 4 vCPUs (AMD EPYC).", "VASP, rev-vdW-DF2 relaxation, 2 runs (12 atoms): 3.6 min (72 k-points, 3 steps) and 3.6 min (16 k-points, 6 steps) on 16 vCPUs (AMD EPYC).", "VASP, rev-vdW-DF2 single point with band energies (12 atoms, 36 k-points, bands at 109 k-points): 3.0 min on 16 vCPUs (AMD EPYC).", "Together these used 3.0 vCPU-hours."]}}